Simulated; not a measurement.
{"formula": "Ti4RhPd3", "space_group": "P4/mmm", "property": "altermagnetism and spin splitting", "method": {"name": "r²SCAN", "program": "dft", "known_error": "Its classing of a given order agreed with a second analysis for all 137 antiferromagnets in our tests, so it is as sure as the calculated order and structure."}, "notes": ["In the calculated order, spins are parallel out to 2.86 Å, and opposed in all of the Ti1–Ti1 pairs at 3.51 Å and in all of the Ti2–Ti2 pairs at 3.79 Å. An element's sites are numbered as they come in the structure. The real crystal's pattern can be another.", "The remaining notes are on the crystal's structure and ground state.", "r²SCAN can give a metal moments that are too large, or that the real one lacks, and can choose the wrong order."], "structure": {"cell": {"a": 2.859, "c": 14.962}, "sites": [["Ti", "2g", 0, 0, 0.1172], ["Ti", "2g", 0, 0, 0.3733], ["Rh", "1c", 0.5, 0.5, 0], ["Pd", "1d", 0.5, 0.5, 0.5], ["Pd", "2h", 0.5, 0.5, 0.2452]], "relaxed_in": "r²SCAN", "starting_structure": "a calculated one from the Alexandria database"}, "values": {"is_altermagnet": false, "largest_spin_moment_within_a_sphere_μB": 0.66}, "ground_state": {"method": "r²SCAN", "program": "dft", "energy_above_hull_meV_per_atom": 31, "magnetic_order": "antiferromagnetic"}, "notes_on_the_results": {"notes": ["It isn't an altermagnet, since an inversion takes one spin's atoms to the other's, which makes the two spins' bands the same at every k-point. None of the orders that were searched is one."]}}